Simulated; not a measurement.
{"formula": "KInZrF6", "space_group": "P-31c", "property": "orbital make-up of the electronic states", "method": {"name": "r²SCAN, with Löwdin's projections of the states", "program": "our DFT code", "known_error": "In our tests on 61 crystals, our DFT code and VASP agreed within 0.05 eV on a centre and 1 point on a share nine times in ten, but another choice of orbitals often changes a share by 10 to 60% of itself, and typically moves a centre by 0.1 eV, or by 0.3 for an early metal's d and 0.7 for a metal's p."}, "notes": ["Our DFT code projects the states on free atoms' orbitals, made orthogonal by Löwdin's method, and our own script averages over energy, so counts and shares are approximate.", "A shell's centre is the mean energy of the middle 80% of its filled states, over all its element's atoms, and its marks are the means around their 10% and 90% points. Its count includes its share of the bonds, so a formally empty shell has one too.", "What a shell has below the lowest energy that is counted, as in the 2s bands of N, O and F, is left out, so its count can be short.", "Energies are from the valence-band top, and states are counted down to −12 eV, or −17 for K 3p and In 5s. A shell may have gaps between its marks, so its centre is a mean and needn't be a level. Weight in a distant band can pull a mark far out, and the centre too.", "The shares of the highest filled and the lowest empty state are means over any states that are degenerate with them. Those within 0.3 eV can differ, since a flatter band nearby can outweigh that state.", "The rest of the states lies in shells that aren't named, such as most elements' outer s, or in no orbital, as between the atoms. Most metals' empty p shells aren't projected on, so their neighbours' counts and shares take in part of that weight.", "These states are calculated without spin–orbit coupling, which would split In 5p.", "The remaining notes are on the crystal's structure and ground state.", "The gap of a halide in r²SCAN is typically 25 to 35% too narrow, by our tests."], "values": {"filled_shells": {"K 3p": {"electrons_per_atom": 6.0, "centre_eV": -11.91, "lower_mark_eV": -11.9, "upper_mark_eV": -11.9}, "In 5s": {"electrons_per_atom": 1.9, "centre_eV": -0.97, "lower_mark_eV": -4.9, "upper_mark_eV": -0.2}, "In 5p": {"electrons_per_atom": 0.3, "centre_eV": -4.3, "lower_mark_eV": -5.4, "upper_mark_eV": -3.0}, "Zr 4d": {"electrons_per_atom": 1.5, "centre_eV": -4.9, "lower_mark_eV": -5.4, "upper_mark_eV": -4.3}, "F 2p": {"electrons_per_atom": 5.6, "centre_eV": -3.88, "lower_mark_eV": -5.1, "upper_mark_eV": -3.1}}, "shares_within_0.3_eV_of_the_valence_band_top_percent": {"In 5s": 75, "F 2p": 19, "Zr 4d": 2, "In 5p": 1, "the rest": 3}, "shares_within_0.3_eV_of_the_conduction_band_bottom_percent": {"In 5p": 82, "Zr 4d": 6, "F 2p": 4, "the rest": 8}, "shares_of_the_highest_filled_state_percent": {"In 5s": 74, "F 2p": 24, "the rest": 2}, "shares_of_the_lowest_empty_state_percent": {"In 5p": 78, "Zr 4d": 5, "F 2p": 3, "the rest": 14}}, "structure": {"cell": {"a": 6.529, "c": 9.232}, "sites": [["K", "2c", "1/3", "2/3", 0.25], ["In", "2b", 0, 0, 0], ["Zr", "2d", "2/3", "1/3", 0.25], ["F", "12i", 0.0737, 0.4099, 0.6297]], "relaxed_in": "r²SCAN", "starting_structure": "a calculated one from the Alexandria database"}, "ground_state": {"method": "r²SCAN", "program": "our DFT code", "energy_above_hull_meV_per_atom": 87, "magnetic_order": "none"}, "notes_on_the_results": {"notes": ["The highest energy at which K 3p holds most of the states is −11.88 eV, and the next band begins 6.25 eV above that."]}, "run_times": {"this_property": ["Our DFT code, r²SCAN single point with density of states (18 atoms, 75 k-points, 600-point k-mesh for the density of states): 13 s on 16 vCPUs (AMD EPYC)."]}}